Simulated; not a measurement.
{"guest": "As", "face": "C54-TiSi₂(131)", "about": "As in place of Ti, from the face inwards. That bears on whether it gathers at the face of a growing film of TiSi2, or is buried in it. The face was cut from the crystal with a = 4.81, b = 8.27, c = 8.54 Å, with Si and Ti outermost.", "method": "Plane-wave PAW DFT in VASP 6.6.1, with its usual datasets at 450 eV. rev-vdW-DF2 made the structures, from the proposals of the learned potential PET-MAD. RPBE, BEEF-vdW and r²SCAN+rVV10 are single points on those, with all lengths scaled to each one's own lattice. The face is an ideal one, in a small cell with no other defect, and energies are electronic unless they say otherwise. The slab is Ti20Si40, 9.8 Å thick with its lowest 18 atoms held, in a cell of 0.74 nm² by 23.3 Å. Its k-mesh is 3×2 shifted for structures and 4×4 shifted for energies, which are extrapolated from a Gaussian smearing of 0.2 eV, and have a dipole correction. The slab's runs have no spin, and each state was tested for a magnet from one start in rev-vdW-DF2. Against rev-vdW-DF2's, lengths are +0.7% in RPBE, -0.1% in BEEF-vdW, -0.4% in r²SCAN+rVV10. The guest is counted from AsH3 less 3/2 H2, in the gas, and the atom that it replaces from solid Ti, which needn't be in equilibrium with this compound.", "search": "One Ti atom was replaced in each of 4 of its planes. At each site, PET-MAD relaxed 32 starts up to 1.5 Å off the site, and DFT the lowest one or two that stayed within 2.4 Å of it and left the other atoms on theirs. Any structure in which whole planes of the film had slid was set aside, even if lower, since these values are for the unfaulted film. The guest may be lower between the atoms, on top of the face, or where a neighbour has filled the site, none of which is sought here, and nor is any barrier.", "known_errors": ["Our check against measurements, mostly quoted ones, had only lone atoms in pure metals, with no halogen and only two on a lattice site. It added the interstitials' zero-point energies. For the deepest H's energy against the enthalpy of solution in the bulk, in 14 cases (H), rev-vdW-DF2 was off by a mean 0.11 eV (24% of their mean size), and by 21% in the changes between them, which met our mark. The first figure is 42% in RPBE, 52% in BEEF-vdW and 23% in r²SCAN+rVV10. For the face's state against the deepest, beside the enthalpy of segregation, in 15 cases (C, S, Si and H), rev-vdW-DF2 was off by a mean 0.29 eV (23% of their mean size), and by 56% in the changes between them, which missed our mark. The first figure is 25% in RPBE, 25% in BEEF-vdW and 30% in r²SCAN+rVV10. Those on a lattice site were off by 0.70 eV (50%) and 0.75 eV (79%), against measurements that we had marked beforehand as weak.", "In random samples, the differences between a case's states and tops moved by a mean 0.01 eV (1% of their mean size) and at most 0.10 eV, in 174 cases, with two more k-points each way in rev-vdW-DF2. Lone atoms' formation energies then moved by a mean 0.01 eV (1% of their mean size) and at most 0.14 eV, in 171 cases. The Bader charges' grid wasn't tested.", "Our DFT code, a second code with its own datasets, differed on the energies between states and tops by a mean 0.02 eV (1% of their mean size) and at most 0.14 eV, in 122 cases, and in r²SCAN+rVV10 by a mean 0.02 eV (1% of their mean size) and at most 0.15 eV, in 122 cases. It didn't repeat the formation energies.", "On lattice sites, a larger slab moved those differences in rev-vdW-DF2 by a mean 0.11 eV (13% of their mean size) and at most 0.53 eV, in 18 cases, and the formation energies by a mean 0.09 eV (5% of their mean size) and at most 0.59 eV, in 20 cases.", "Between the atoms, a larger slab moved those differences in rev-vdW-DF2 by a mean 0.08 eV (4% of their mean size) and at most 0.37 eV, in 9 cases, and the formation energies by a mean 0.05 eV (4% of their mean size) and at most 0.20 eV, in 9 cases.", "With three times the starts, on the same potential, 1 of 119 states and 1 of 15 tops were new or over 0.05 eV lower."], "sites": [{"site_under_the_outermost_atoms_Å": 0.0, "the_guest_lies": "in the site", "formation_energy_eV": {"rev-vdW-DF2": 0.3, "RPBE": 0.8, "BEEF-vdW": 0.54, "r²SCAN+rVV10": 0.71, "range": "0.50 eV, 85% of their mean size", "signs": "agree"}, "energy_over_that_at_4.6_Å_eV": {"rev-vdW-DF2": -2.79, "RPBE": -2.72, "BEEF-vdW": -2.86, "r²SCAN+rVV10": -3.01, "range": "0.29 eV, 10% of their mean size", "signs": "agree"}, "in_rev-vdW-DF2": {"move_off_the_site_Å": 0.4, "height_over_the_clean_face's_outermost_atoms_Å": -0.16, "nearest_neighbours_Å": {"Si": [2.48, 2.53, 2.69, 2.84, 2.93], "Ti": [2.86]}, "bader_charge_e": -0.46, "largest_move_of_a_film_atom_Å": 0.41, "it_and_its_neighbours_Å": "As 0.00 0.00 -0.16; Si 1.54 -1.94 -0.31; Si -1.75 -1.76 -0.63; Si 1.28 0.91 -2.34; Si 2.81 0.37 0.07; Ti -0.21 -1.12 -2.79; Si 0.38 2.85 -0.74"}}, {"site_under_the_outermost_atoms_Å": 0.6, "the_guest_lies": "beside or over the vacancy, rather than in it", "formation_energy_eV": {"rev-vdW-DF2": 1.29, "RPBE": 1.69, "BEEF-vdW": 1.42, "r²SCAN+rVV10": 1.69, "range": "0.40 eV, 26% of their mean size", "signs": "agree"}, "energy_over_that_at_4.6_Å_eV": {"rev-vdW-DF2": -1.8, "RPBE": -1.83, "BEEF-vdW": -1.98, "r²SCAN+rVV10": -2.04, "range": "0.24 eV, 13% of their mean size", "signs": "agree"}, "in_rev-vdW-DF2": {"move_off_the_site_Å": 2.0, "height_over_the_clean_face's_outermost_atoms_Å": 1.22, "nearest_neighbours_Å": {"Si": [2.43, 2.81, 2.83], "Ti": [2.6]}, "bader_charge_e": -0.54, "largest_move_of_a_film_atom_Å": 0.42, "it_and_its_neighbours_Å": "As 0.00 0.00 1.22; Si -1.29 -1.50 -0.19; Ti 1.35 -1.86 0.01; Si 0.68 2.37 -0.11; Si 2.05 0.44 -0.68"}}, {"site_under_the_outermost_atoms_Å": 2.8, "the_guest_lies": "beside or over the vacancy, rather than in it", "formation_energy_eV": {"rev-vdW-DF2": 3.03, "RPBE": 3.52, "BEEF-vdW": 3.42, "r²SCAN+rVV10": 3.64, "range": "0.61 eV, 18% of their mean size", "signs": "agree"}, "energy_over_that_at_4.6_Å_eV": {"rev-vdW-DF2": -0.06, "RPBE": 0.0, "BEEF-vdW": 0.02, "r²SCAN+rVV10": -0.08, "range": "0.10 eV, of values near zero", "signs": "too near zero to tell"}, "in_rev-vdW-DF2": {"move_off_the_site_Å": 1.43, "height_over_the_clean_face's_outermost_atoms_Å": -1.55, "nearest_neighbours_Å": {"Ti": [2.43, 2.53], "Si": [2.45, 2.46, 2.72, 2.81, 2.82]}, "bader_charge_e": -0.65, "largest_move_of_a_film_atom_Å": 1.11, "it_and_its_neighbours_Å": "As 0.00 0.00 -1.55; Ti -0.45 1.82 -0.01; Si -1.23 -1.96 -2.36; Si 1.34 -0.40 0.48; Ti 1.56 -1.88 -2.22; Si 0.89 2.45 -2.33; Si -2.04 -0.16 0.37; Si 2.45 0.41 -2.89"}}, {"site_under_the_outermost_atoms_Å": 4.6, "the_guest_lies": "in the site", "formation_energy_eV": {"rev-vdW-DF2": 3.09, "RPBE": 3.52, "BEEF-vdW": 3.4, "r²SCAN+rVV10": 3.72, "range": "0.63 eV, 18% of their mean size", "signs": "agree"}, "in_rev-vdW-DF2": {"move_off_the_site_Å": 0.55, "height_over_the_clean_face's_outermost_atoms_Å": -4.39, "nearest_neighbours_Å": {"Si": [2.39, 2.4, 2.88], "Ti": [2.9]}, "bader_charge_e": -0.56, "largest_move_of_a_film_atom_Å": 0.32, "it_and_its_neighbours_Å": "As 0.00 0.00 -4.39; Si 0.66 2.10 -5.32; Si -0.72 1.35 -2.55; Si 2.84 -0.46 -4.52; Ti 2.04 1.27 -2.76"}}], "doubts": ["Some of these results are doubtful; see the notes after them."], "notes_on_the_results": {"doubts": ["The state at 0.0 Å isn't the lowest that was found. A structure with the guest over 2.4 Å from the site lies 0.29 eV lower, in rev-vdW-DF2 on the structures' mesh, and such structures weren't sought for themselves.", "The state at 0.6 Å isn't the lowest that was found. A structure with the guest over 2.4 Å from the site lies 0.23 eV lower, in rev-vdW-DF2 on the structures' mesh, and such structures weren't sought for themselves.", "The state at 2.8 Å isn't the lowest that was found. A structure with one of the film's atoms moved by over 1.5 Å lies 0.33 eV lower, in rev-vdW-DF2 on the structures' mesh, and such structures weren't sought for themselves."]}, "run_times": ["rev-vdW-DF2 single points on a crystal at several volumes in VASP, 2 runs (2 to 6 atoms): 539 to 784 s each on 16 vCPUs (AMD EPYC).", "RPBE single points on a crystal at several volumes in VASP, 2 runs (2 to 6 atoms): 63 to 281 s each on 16 vCPUs (AMD EPYC).", "BEEF-vdW single points on a crystal at several volumes in VASP, 2 runs (2 to 6 atoms): 542 to 917 s each on 16 vCPUs (AMD EPYC).", "r²SCAN+rVV10 single points on a crystal at several volumes in VASP, 2 runs (2 to 6 atoms): 160 to 1,004 s each on 16 vCPUs (AMD EPYC).", "a search with the learned potential PET-MAD, 5 runs (60 atoms): 42 to 66 s each on 16 vCPUs (AMD EPYC, Intel Xeon).", "rev-vdW-DF2 relaxation of a slab in VASP, with the learned potential PET-MAD choosing the steps, 13 runs (60 atoms): 415 to 1,731 s each on 16 vCPUs (AMD EPYC, Intel Xeon).", "rev-vdW-DF2 single point on a slab in VASP, with Bader's charges by critic2, 8 runs (60 atoms): 592 to 1,155 s each on 16 vCPUs (AMD EPYC, Intel Xeon).", "RPBE, BEEF-vdW and r²SCAN+rVV10 single points on a slab in VASP, 5 runs (60 atoms): 2,307 to 6,362 s each on 16 vCPUs (AMD EPYC, Intel Xeon).", "rev-vdW-DF2 test for spin in VASP, 5 runs (60 atoms): 1,194 to 4,043 s each on 16 vCPUs (AMD EPYC, Intel Xeon).", "rev-vdW-DF2 relaxation of a molecule, and its single points in four functionals, in VASP, 2 runs (2 to 4 atoms): 132 to 254 s each on 16 vCPUs (AMD EPYC)."]}